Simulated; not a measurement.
{"formula": "Li5Pt2H9", "space_group": "I4/mcm", "property": "phonon spectrum", "method": {"name": "harmonic phonons by finite displacements in r²SCAN", "program": "The DFT code for the forces and phonopy 4.13 for the interpolation, with our own scripts for the force constants and sums", "known_error": "In our tests of r²SCAN on insulators without moments, the highest optical frequency at Γ, without any longitudinal shift, was typically 1.3% from the measured one (91 crystals) and the entropy at 298 K 1.2% (62), with nine in ten within about 6 and 4%, but one soft polar mode was 30% too low."}, "notes": ["The force constants are from frozen waves at 4 distinct wavevectors, on a superlattice that is at least 14 Å across. The softest waves were calculated again with more k-points.", "The sums over the modes are given whether or not the crystal survives to each temperature, and leave out anharmonicity and thermal expansion.", "An instability between the calculated wavevectors could be missed, as could a weak one to a uniform strain.", "The Debye temperature is that of a Debye spectrum with the same mean frequency, and can lie far from the usual one, which rests on the sound waves.", "The dispersion's lines are in the reciprocal axes of the conventional cell, and run from Γ up to the wave that doubles the primitive cell. A point with * is interpolated, which is least sure for the lowest branches, and can make a real mode imaginary. Without the LO–TO splitting, its longitudinal modes may be too low at ζ = 0, and any interpolated point is less sure. Only the lowest and the highest modes are listed, and … stands for the rest.", "Wavevectors q are in the reciprocal axes of the conventional cell.", "The values leave out spin–orbit coupling."], "caution": "Some of these results are doubtful; see the notes after them.", "structure": {"cell": {"a": 8.314, "c": 8.465}, "sites": [["Li", "4c", 0, 0, 0], ["Li", "16l", 0.149, 0.649, 0.1581], ["Pt", "8h", 0.3421, 0.8421, 0], ["H", "4d", 0, 0.5, 0], ["H", "32m", 0.0743, 0.2283, 0.1353]], "relaxed_in": "r²SCAN", "starting_structure": "a calculated one from the Materials Project"}, "values": {"has_imaginary_modes": false, "highest_frequency_cm-1": 2125, "optical_frequencies_at_gamma_cm-1": [55, 73, 73, 88, 90, 94, 94, 110, 110, 113, 120, 125, 125, 183, 187, 203, 203, 206, 208, 212, 226, 255, 262, 266, 266, 285, 285, 286, 290, 290, 300, 316, 338, 347, 347, 370, 379, 386, 390, 390, 392, 392, 404, 418, 418, 422, 437, 462, 493, 516, 516, 615, 633, 662, 662, 671, 671, 672, 694, 750, 750, 800, 804, 867, 867, 870, 876, 882, 891, 891, 892, 893, 905, 907, 907, 1383, 1383, 1762, 1765, 1805, 1815, 1815, 1828, 1828, 1828, 2096, 2103, 2103, 2110, 2113, 2113, 2119, 2123], "frequencies_at_zone_boundary_cm-1": {"q = (0, 0, 1)": [28, 55, 55, 70, 70, 76, 76, 77, 89, 94, 101, 117, 117, 120, 122, 122, 167, 206, 217, 219, 219, 219, 230, 230, 245, 252, 267, 276, 276, 288, 291, 296, 318, 323, 328, 328, 336, 359, 359, 381, 381, 386, 388, 394, 394, 407, 422, 422, 432, 451, 497, 497, 498, 507, 625, 632, 654, 669, 669, 673, 673, 675, 763, 763, 786, 805, 867, 868, 872, 872, 884, 887, 887, 897, 898, 902, 902, 911, 1389, 1389, 1737, 1766, 1783, 1783, 1801, 1801, 1885, 1890, 2100, 2101, 2111, 2111, 2113, 2115, 2118, 2118], "q = (1/2, 1/2, 0)": [38, 39, 54, 63, 63, 69, 84, 87, 92, 97, 102, 102, 109, 114, 144, 184, 185, 186, 193, 203, 219, 221, 230, 245, 245, 255, 263, 270, 282, 283, 286, 291, 301, 326, 334, 339, 349, 358, 358, 373, 379, 388, 392, 399, 399, 407, 412, 415, 422, 458, 474, 496, 505, 519, 623, 629, 660, 662, 667, 672, 673, 687, 750, 765, 794, 805, 866, 867, 873, 874, 886, 888, 892, 892, 897, 900, 907, 910, 1383, 1390, 1750, 1758, 1784, 1796, 1815, 1846, 1847, 1858, 2097, 2103, 2111, 2111, 2111, 2113, 2118, 2121], "q = (1/2, 0, 1/2)": [47, 47, 66, 66, 74, 74, 81, 81, 84, 84, 107, 107, 121, 121, 131, 131, 190, 190, 207, 207, 225, 225, 233, 233, 244, 244, 268, 268, 280, 280, 291, 291, 320, 320, 342, 342, 351, 351, 373, 373, 382, 382, 398, 398, 403, 403, 416, 416, 421, 421, 493, 493, 503, 503, 627, 627, 667, 667, 669, 669, 674, 674, 758, 758, 799, 799, 868, 868, 871, 871, 887, 887, 892, 892, 903, 903, 904, 904, 1389, 1389, 1754, 1754, 1808, 1808, 1814, 1814, 1860, 1860, 2102, 2102, 2107, 2107, 2115, 2115, 2119, 2119]}, "dispersion_cm-1": {"(ζ, 0, 0)": {"ζ = 0": [0, 0, 0, 55, 73, 73, 88, 90, 93, 93, 110, 110, 113, 120, 125, 125, 183, 187, 203, 203, 206, 208, "…", 2103, 2103, 2110, 2113, 2113, 2119, 2123], "ζ = 1/2*": [39, 45, 46, 56, 71, 77, 80, 83, 87, 99, 105, 114, 118, 122, 129, "…", 2109, 2113, 2115, 2115, 2125], "ζ = 1": [28, 55, 55, 70, 70, 76, 76, 77, 89, 94, 101, 117, 117, 120, 122, 122, 167, 206, 217, 219, "…", 2101, 2111, 2111, 2113, 2115, 2118, 2118]}, "(ζ, ζ, 0)": {"ζ = 0": [0, 0, 0, 55, 73, 73, 88, 90, 93, 93, 110, 110, 113, 120, 125, 125, 183, 187, 203, 203, 206, 208, "…", 2103, 2103, 2110, 2113, 2113, 2119, 2123], "ζ = 1/4*": [17, 33, 51, 56, 69, 78, 79, 85, 93, 96, 106, 112, 115, 116, 134, "…", 2111, 2112, 2113, 2117, 2124], "ζ = 1/2": [38, 39, 54, 63, 63, 69, 84, 87, 92, 97, 102, 102, 109, 114, 144, "…", 2111, 2111, 2111, 2113, 2118, 2121]}, "(0, 0, ζ)": {"ζ = 0": [0, 0, 0, 55, 73, 73, 88, 90, 93, 93, 110, 110, 113, 120, 125, 125, 183, 187, 203, 203, 206, 208, "…", 2103, 2103, 2110, 2113, 2113, 2119, 2123], "ζ = 1/2*": [41, 41, 46, 63, 63, 73, 82, 89, 89, 93, 102, 112, 112, 116, 116, 122, 185, 202, 205, 215, "…", 2106, 2106, 2110, 2110, 2114, 2122, 2122], "ζ = 1": [28, 55, 55, 70, 70, 76, 76, 77, 89, 94, 101, 117, 117, 120, 122, 122, 167, 206, 217, 219, "…", 2101, 2111, 2111, 2113, 2115, 2118, 2118]}}, "density_of_states": {"bin_width_cm-1": 200, "percent_of_modes": [19, 27, 10, 12, 13, 0, 2, 0, 4, 4, 8]}, "mean_frequency_cm-1": 700, "mean_frequency_by_element_cm-1": {"Li": 276, "Pt": 98, "H": 1070}, "debye_temperature_of_the_mean_frequency_K": 1343, "widest_gap_cm-1": 472, "branch_groups": [{"branches": 54, "range_cm-1": [0, 519], "kinetic_energy_percent": {"Li": 55, "H": 23, "Pt": 22}}, {"branches": 2, "range_cm-1": [615, 634], "kinetic_energy_percent": {"H": 99}}, {"branches": 6, "range_cm-1": [654, 694], "kinetic_energy_percent": {"H": 99}}, {"branches": 2, "range_cm-1": [750, 765], "kinetic_energy_percent": {"H": 97}}, {"branches": 2, "range_cm-1": [786, 805], "kinetic_energy_percent": {"H": 99}}, {"branches": 12, "range_cm-1": [866, 911], "kinetic_energy_percent": {"H": 99}}, {"branches": 2, "range_cm-1": [1383, 1390], "kinetic_energy_percent": {"H": 100}}, {"branches": 8, "range_cm-1": [1737, 1890], "kinetic_energy_percent": {"H": 99}}, {"branches": 8, "range_cm-1": [2095, 2125], "kinetic_energy_percent": {"H": 100}}], "zero_point_energy_meV_per_atom": 130.2, "vibrational_free_energy_meV_per_atom": {"50 K": 130, "100 K": 128, "200 K": 121, "298 K": 107, "600 K": 40, "1000 K": -96}, "vibrational_entropy_J_per_K_mol_atoms": {"50 K": 1.6, "100 K": 4.6, "200 K": 10.4, "298 K": 15.4, "600 K": 27.2, "1000 K": 37.7}, "isochoric_heat_capacity_J_per_K_mol_atoms": {"50 K": 2.8, "100 K": 6.0, "200 K": 11.0, "298 K": 14.2, "600 K": 19.2, "1000 K": 22.0}, "isochoric_specific_heat_at_298_K_J_per_g_K": 0.524, "mean_on_site_force_constant_N_per_m": {"Li": 36, "Pt": 377, "H": 91}, "rms_displacement_along_one_axis_at_298_K_Å": {"Li": 0.173, "Pt": 0.098, "H": 0.187}, "rms_displacement_along_one_axis_at_0_K_Å": {"Li": 0.103, "Pt": 0.035, "H": 0.152}, "rms_displacement_by_axis_at_298_K_Å": {"Li": {"c": 0.136, "perpendicular to c": 0.189}, "Pt": {"c": 0.086, "perpendicular to c": 0.104}, "H": {"c": 0.176, "perpendicular to c": 0.193}}}, "ground_state": {"method": "r²SCAN", "program": "dft", "energy_above_hull_meV_per_atom": 4, "magnetic_order": "none"}, "notes_on_the_results": {"notes": ["With so small a gap the electrons are smeared by 0.15 eV, as a metal's are, which can put some of them across it.", "The band gap in r²SCAN is too small for Born charges, so the LO–TO splitting is left out near Γ, and the top of each band of modes may be too low. So may the highest frequency, and any gap between the bands may be too wide or not be real.", "The zone's boundary is listed only where a wave doubles the cell. The softest mode there has 95% of its kinetic energy on Pt, and moves the atoms mostly perpendicular to c.", "The remaining notes are on the crystal's structure and ground state.", "In r²SCAN, a gap as narrow as this crystal's is often half the real one, or less."]}, "run_times": {"this_property": ["r²SCAN single point, 88 runs: from 10 s (32 atoms, 6×6×6 k-mesh) to 2.0 min (64 atoms, 256 k-points) on 16 vCPUs (AMD EPYC), summing to 81 min.", "phonopy, phonon spectrum and thermal properties from given force constants (32 atoms): 4 s on 4 vCPUs (AMD EPYC).", "phonopy, phonon density of states from given force constants (32 atoms): 3 s on 4 vCPUs (AMD EPYC).", "phonopy, phonon dispersion from given force constants (32 atoms): 2 s on 4 vCPUs (AMD EPYC).", "Together these used 22 vCPU-hours."]}}